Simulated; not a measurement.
{"material": "amorphous SiO₂/largely crystalline HfO₂ with an oxide layer of 50% Dy and 50% La, at 3.6×10¹⁴ cations/cm²", "family": "thinner and thicker dipole layers between amorphous silica and largely crystalline hafnia", "design": {"dopant": "La", "codopant": "Dy", "share": 50, "cations": 4}, "added_cations_1e14_per_cm2": {"Dy": 1.81, "La": 1.81}, "method": "Learned potentials made this structure. NEP89 quenched the two films, and PET-MAD relaxed them, and then, with every mass set to 25 u, melted the middle of the stack at 5000 K, held it at 3200 K for 4.5 ps, cooled it to 1400 K in 9 ps and then to 100 K, and relaxed it. r²SCAN in our DFT code at 500 eV (PAW, Γ point, dipole correction) then relaxed it for up to 12 steps, towards 0.12 eV/Å. Atoms tagged 0 stayed where the potentials put them, and those tagged 2 moved as one body. The undoped stacks' and crystalline oxides' values were calculated beforehand in our DFT code, with the same PAW files. A threshold shift is the vacuum step of a blank, which is the same stack with a layer of HfO₂, less this stack's. The learned potential is poor for open 4f shells, so it melted Y in place of Dy, and only the DFT relaxation tells the two apart. There Dy is trivalent, with its 4f electrons held in the core, so their levels are left out of the gap. The blank's layer has as many cations as this one. What HSE06 adds to the blank is taken from a blank with eight. No cell was tested for whether bonds still join the silica to the hafnia.", "check_against_measurements": "At this dose the method failed its check. With La, Al and Y, mean shifts from the blank were 0.165 V off, where predicting no shift gives 0.166, though the three came out in the measured order. From the stack with no layer, which wasn't the check's zero, they were 0.05 V off. The measured values were interpolated or scaled from other doses, and the other elements and quantities are unchecked at this one. Measured with Dy alone, in other stacks: about −0.25 V from a 1 nm cap, of which an unknown share reached the interface (Van Elshocht et al., Journal of Vacuum Science and Technology B 27, 209, 2009). Measured with La alone, in other stacks: −55 mV for each 10¹⁴/cm² (Suarez-Segovia et al., IEEE Electron Device Letters), and −0.35 V from a cap of unknown dose (Sato et al., VLSI Symposium 2008).", "limits": "There is no silicon channel, gate metal or fixed charge, and the layer was put at the interface by hand. The potentials have no explicit long-range electrostatics. PET-MAD's energies favour large dipoles more than r²SCAN's do, so it probably exaggerates differences between layers. The slab's free faces can set its gap. The melt's height is fixed by an assumed volume for each oxide, which the added thickness mostly repeats.", "note": "This is one small glass. Its step scatters from glass to glass by 0.6 to 1.2 V, depending on the layer, so only the mean of many is a prediction. A state's shares are as our DFT code divides it among the atoms, and another division would give other shares.", "caution": "Some of these results are doubtful; see the notes after them.", "zero_of_the_shifts": "The blank only adds HfO₂ to HfO₂, which should shift nothing, yet its vacuum step lies 0.21 ± 0.05 V from that of the stack with no layer, for an unknown cause. So the zero of these shifts is unsure by about that much, and those from the blank were mostly more negative than the measured ones.", "threshold_shift_of_all_cells_V": {"mean": -0.312, "standard_error": 0.072, "cells": 128, "mean_from_the_stack_with_no_layer": -0.099}, "r2SCAN": {"vacuum_step_hafnia_less_silica_eV": -0.603, "slab_gap_eV": 4.339, "highest_filled_state_shares": {"O": 0.95, "Si": 0.0, "Hf": 0.05, "La": 0.0, "Dy": 0.0}, "lowest_empty_state_shares": {"O": 0.59, "Si": 0.18, "Hf": 0.18, "La": 0.01, "Dy": 0.03}, "threshold_shift_V": -0.968, "largest_force_left_eV_per_angstrom": 0.1, "dopants": {"Dy": {"effective_coordination_number": 4.55, "oxygen_bond_angstrom": 2.237, "share_of_its_oxygens_on_Si": 0.75, "share_of_its_oxygens_on_Hf": 0.25}, "La": {"effective_coordination_number": 5.25, "oxygen_bond_angstrom": 2.434, "share_of_its_oxygens_on_Si": 0.55, "share_of_its_oxygens_on_Hf": 0.64}}, "Si_O_Si_bridges": 41, "oxygens_on_one_Si": 14, "O_O_bonds": 0}, "structure_from_the_learned_potentials": {"cell_angstrom": [10.5, 10.5, 28.0], "elements": "O O O O O Si Si O O O O O O O Si O O Si O O O Si Si Si Si O O Si O O O Si O Si O O O O O O O Si O O O Si O Si O O Si Si O O Si O Si O O Si Si O O O Si O Si O O Si O Si Hf Hf Hf Hf Hf O O O O Hf O O Hf O Hf Hf Hf O O O O Hf O Hf O O O O O O O O O O O O O O O Hf Hf O Hf O Hf O O O Hf O Hf O O O O Hf O Hf O Hf Hf Hf O O O O O O O O O Hf O La O Dy O O Dy O O La", "tags": "1110111100111110000111101000101100000110110110000100000100101100011000012121212121222121221112221112222122112112122122121111221111112122122122111111111111", "positions_angstrom": [[0.45, 7.346, 11.512], [2.536, 9.618, 10.637], [2.522, 4.68, 9.902], [6.349, 4.383, 5.784], [6.853, 8.797, 9.539], [9.575, 5.282, 13.736], [1.383, 7.147, 12.855], [0.195, 6.504, 13.778], [3.03, 7.819, 6.136], [0.044, 4.913, 8.514], [10.41, 0.296, 9.986], [5.11, 4.734, 11.941], [5.537, 8.015, 11.926], [9.212, 4.536, 12.314], [0.078, 3.971, 16.081], [4.617, 9.996, 6.305], [5.6, 1.878, 5.79], [1.66, 4.864, 8.571], [2.139, 3.711, 7.538], [2.664, 6.164, 13.03], [2.123, 8.632, 13.054], [8.701, 3.167, 11.519], [2.574, 9.76, 9.049], [7.954, 4.515, 6.048], [9.519, 8.104, 11.299], [3.749, 8.804, 8.485], [10.024, 2.492, 7.47], [2.183, 3.877, 5.918], [4.566, 2.491, 10.244], [4.959, 3.397, 7.863], [3.806, 0.246, 12.672], [10.246, 0.466, 11.612], [3.728, 3.622, 5.488], [8.817, 10.15, 6.184], [9.662, 0.844, 5.453], [1.021, 2.878, 5.322], [1.15, 9.013, 8.483], [7.164, 2.856, 11.752], [6.287, 6.538, 9.549], [2.187, 6.271, 7.975], [5.475, 6.505, 14.752], [6.35, 1.552, 15.533], [5.723, 0.973, 8.263], [9.494, 8.321, 9.705], [1.19, 0.547, 12.361], [6.803, 7.678, 8.335], [1.872, 5.429, 5.509], [10.202, 9.527, 8.967], [5.679, 7.827, 7.166], [0.33, 2.424, 16.52], [5.149, 3.364, 6.236], [10.038, 2.383, 5.842], [9.385, 9.998, 7.686], [8.171, 4.303, 7.664], [5.798, 0.552, 6.681], [3.112, 0.838, 8.667], [9.48, 3.697, 8.412], [8.848, 3.365, 5.302], [9.528, 1.833, 12.013], [4.233, 8.568, 6.971], [6.63, 7.724, 10.827], [9.067, 3.296, 9.915], [7.244, 10.468, 6.301], [8.555, 5.945, 5.532], [9.135, 7.288, 6.251], [3.838, 4.966, 16.912], [4.453, 1.829, 8.805], [8.223, 7.359, 7.61], [0.26, 7.228, 6.429], [1.817, 6.752, 6.464], [8.934, 8.699, 5.45], [2.448, 10.029, 12.203], [0.903, 1.287, 22.262], [4.982, 4.644, 18.479], [3.498, 3.038, 21.177], [10.186, 8.207, 18.414], [8.746, 6.537, 21.154], [3.953, 6.502, 19.02], [2.382, 4.786, 20.881], [9.115, 6.494, 19.073], [7.626, 4.788, 20.869], [2.53, 6.455, 17.402], [4.869, 3.042, 22.65], [7.311, 10.032, 22.687], [6.163, 1.286, 22.273], [8.76, 9.734, 18.939], [3.499, 6.539, 21.174], [7.654, 3.327, 17.292], [8.744, 10.037, 21.153], [2.055, 3.035, 22.698], [6.761, 8.756, 15.483], [6.87, 3.082, 15.44], [6.148, 2.852, 18.479], [6.163, 4.787, 22.27], [10.113, 3.037, 22.629], [0.908, 4.785, 22.264], [2.814, 10.31, 15.38], [3.785, 3.119, 19.106], [1.232, 8.043, 16.936], [4.908, 1.294, 20.692], [4.908, 8.288, 20.69], [7.312, 6.537, 22.685], [2.054, 6.538, 22.69], [2.577, 1.327, 17.636], [7.628, 8.287, 20.866], [10.155, 1.291, 20.672], [6.692, 5.127, 17.327], [9.076, 2.89, 18.849], [10.156, 8.291, 20.674], [6.011, 0.855, 14.123], [3.777, 8.152, 17.012], [6.165, 8.285, 22.269], [7.165, 6.774, 15.952], [7.311, 3.038, 22.687], [0.907, 8.288, 22.261], [9.294, 4.562, 16.9], [3.496, 10.04, 21.173], [4.867, 10.04, 22.645], [3.564, 9.963, 19.008], [2.053, 10.038, 22.694], [2.369, 9.721, 17.207], [1.198, 6.499, 18.903], [4.574, 1.358, 18.481], [6.578, 7.695, 17.816], [10.114, 6.538, 22.628], [4.867, 6.539, 22.65], [10.382, 4.052, 14.501], [4.98, 8.392, 18.633], [0.687, 10.152, 18.29], [4.35, 5.291, 13.62], [1.186, 4.981, 16.704], [10.441, 4.945, 18.686], [8.744, 3.038, 21.154], [0.393, 1.719, 18.56], [2.38, 1.29, 20.879], [10.156, 4.786, 20.676], [7.568, 0.978, 16.512], [2.382, 8.291, 20.88], [4.906, 4.792, 20.691], [1.166, 3.372, 19.051], [10.111, 10.043, 22.627], [7.627, 1.287, 20.875], [8.081, 7.386, 11.555], [7.581, 9.566, 17.312], [9.532, 9.556, 12.068], [4.954, 9.047, 14.103], [4.072, 3.372, 14.009], [4.648, 4.753, 9.902], [8.327, 5.856, 14.577], [4.949, 1.492, 16.431], [5.265, 2.245, 12.442], [8.926, 8.065, 16.838], [5.953, 10.196, 18.376], [2.746, 2.038, 15.435]]}, "structure_after_r2SCAN": {"cell_angstrom": [10.5, 10.5, 28.0], "elements": "O O O O O Si Si O O O O O O O Si O O Si O O O Si Si Si Si O O Si O O O Si O Si O O O O O O O Si O O O Si O Si O O Si Si O O Si O Si O O Si Si O O O Si O Si O O Si O Si Hf Hf Hf Hf Hf O O O O Hf O O Hf O Hf Hf Hf O O O O Hf O Hf O O O O O O O O O O O O O O O Hf Hf O Hf O Hf O O O Hf O Hf O O O O Hf O Hf O Hf Hf Hf O O O O O O O O O Hf O La O Dy O O Dy O O La", "tags": "1110111100111110000111101000101100000110110110000100000100101100011000012121212121222121221112221112222122112112122122121111221111112122122122111111111111", "positions_angstrom": [[0.335, 7.075, 11.436], [2.489, 9.711, 10.574], [2.508, 4.684, 9.916], [6.349, 4.383, 5.784], [6.836, 8.775, 9.546], [9.485, 5.02, 13.564], [1.266, 6.891, 12.791], [0.048, 6.273, 13.701], [3.03, 7.819, 6.136], [0.044, 4.913, 8.514], [10.353, 0.252, 10.028], [4.845, 4.443, 12.183], [5.416, 7.846, 11.781], [9.136, 4.41, 12.096], [-0.12, 3.406, 15.746], [4.617, 9.996, 6.305], [5.6, 1.878, 5.79], [1.66, 4.864, 8.571], [2.139, 3.711, 7.538], [2.522, 5.935, 13.205], [2.026, 8.369, 12.782], [8.589, 3.025, 11.397], [2.57, 9.791, 8.989], [7.954, 4.515, 6.048], [9.473, 7.947, 11.23], [3.749, 8.804, 8.485], [10.024, 2.492, 7.47], [2.183, 3.877, 5.918], [4.483, 2.432, 10.225], [4.959, 3.397, 7.863], [3.592, 0.118, 12.746], [10.106, 0.331, 11.642], [3.728, 3.622, 5.488], [8.817, 10.15, 6.184], [9.662, 0.844, 5.453], [1.021, 2.878, 5.322], [1.15, 9.013, 8.483], [7.026, 2.814, 11.515], [6.286, 6.488, 9.489], [2.187, 6.271, 7.975], [5.353, 6.142, 14.607], [6.159, 1.011, 15.169], [5.723, 0.973, 8.263], [9.509, 8.279, 9.661], [1.034, 0.375, 12.453], [6.803, 7.678, 8.335], [1.872, 5.429, 5.509], [10.202, 9.527, 8.967], [5.679, 7.827, 7.166], [0.04, 1.834, 16.102], [5.149, 3.364, 6.236], [10.038, 2.383, 5.842], [9.385, 9.998, 7.686], [8.171, 4.303, 7.664], [5.798, 0.552, 6.681], [3.099, 0.85, 8.554], [9.48, 3.697, 8.412], [8.848, 3.365, 5.302], [9.329, 1.675, 12.014], [4.233, 8.568, 6.971], [6.59, 7.634, 10.764], [9.089, 3.13, 9.845], [7.244, 10.468, 6.301], [8.555, 5.945, 5.532], [9.135, 7.288, 6.251], [3.683, 4.587, 16.296], [4.437, 1.852, 8.749], [8.223, 7.359, 7.61], [0.26, 7.228, 6.429], [1.817, 6.752, 6.464], [8.934, 8.699, 5.45], [2.304, 9.873, 12.159], [0.613, 0.707, 21.865], [4.685, 4.097, 18.031], [3.207, 2.457, 20.78], [9.934, 7.659, 18.068], [8.455, 5.957, 20.757], [3.673, 5.916, 18.594], [2.091, 4.206, 20.484], [8.864, 5.912, 18.664], [7.336, 4.208, 20.472], [2.254, 5.945, 17.006], [4.578, 2.461, 22.254], [7.02, 9.451, 22.29], [5.872, 0.705, 21.876], [8.546, 9.249, 18.608], [3.208, 5.959, 20.777], [7.391, 2.8, 16.912], [8.453, 9.457, 20.756], [1.764, 2.454, 22.301], [6.568, 8.362, 15.262], [6.541, 2.589, 15.058], [5.819, 2.308, 18.002], [5.872, 4.207, 21.874], [9.822, 2.456, 22.232], [0.617, 4.204, 21.867], [2.483, 9.628, 15.013], [3.486, 2.598, 18.654], [0.956, 7.471, 16.578], [4.617, 0.713, 20.295], [4.618, 7.707, 20.293], [7.021, 5.957, 22.288], [1.763, 5.957, 22.294], [2.349, 0.741, 17.171], [7.337, 7.706, 20.469], [9.864, 0.71, 20.275], [6.457, 4.614, 17.015], [8.737, 2.283, 18.471], [9.865, 7.711, 20.277], [6.036, 0.359, 13.714], [3.53, 7.62, 16.63], [5.874, 7.704, 21.872], [7.019, 6.343, 15.761], [7.02, 2.458, 22.29], [0.616, 7.708, 21.864], [9.087, 3.983, 16.553], [3.206, 9.46, 20.776], [4.576, 9.46, 22.248], [3.293, 9.401, 18.629], [1.762, 9.458, 22.298], [2.102, 9.168, 16.861], [0.962, 5.946, 18.547], [4.274, 0.809, 18.036], [6.389, 7.211, 17.577], [9.823, 5.958, 22.231], [4.577, 5.958, 22.253], [10.286, 3.701, 14.185], [4.719, 7.852, 18.258], [0.44, 9.582, 17.954], [4.04, 4.83, 13.941], [1.01, 4.351, 16.438], [10.228, 4.392, 18.33], [8.454, 2.458, 20.757], [0.013, 1.118, 18.187], [2.089, 0.709, 20.482], [9.865, 4.205, 20.279], [7.378, 0.571, 16.223], [2.092, 7.711, 20.484], [4.615, 4.212, 20.294], [0.839, 2.723, 18.699], [9.821, 9.463, 22.23], [7.336, 0.706, 20.479], [8.022, 7.26, 11.477], [7.332, 9.141, 17.019], [9.47, 9.375, 12.046], [4.75, 8.641, 13.945], [3.807, 2.843, 13.931], [4.627, 4.689, 10.132], [8.202, 5.455, 14.405], [4.731, 0.764, 15.968], [5.202, 2.05, 12.387], [8.687, 7.609, 16.512], [5.673, 9.673, 18.03], [2.384, 1.343, 14.876]]}, "notes_on_the_results": {"known_limit": "Where our DFT code holds a lanthanide's 4f shell in the core, it uses pslibrary's PAW files with an added f projector. That projector was set by agreement with VASP, so a repeat in VASP isn't wholly independent. "}, "run_times": ["melt and quench of 2 cells with the learned potential PET-MAD, 64 runs (154 atoms): 1,974 to 5,751 s each on 4 vCPUs (AMD EPYC, Intel Xeon).", "r²SCAN relaxation in our DFT code, 128 runs (154 atoms): 101 to 719 s each on 16 vCPUs (AMD EPYC, Intel Xeon).", "HSE06 single point in our DFT code, 4 runs (154 atoms): 476 to 935 s each on 16 vCPUs (AMD EPYC, Intel Xeon)."]}